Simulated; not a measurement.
{"subject": "A step of wet etching: the Si–C bond of Si(OH)₃–CH₂NH₂, attacked in water by OH⁻, with 3 further water molecules", "context": "The cluster is a free molecule that stands for one site of a low-k film, as made or after a plasma, with no lattice to hold it. The etchant is met in TMAH, KOH and ammonia baths. Clusters and etchants are crossed systematically, so this needn't be a workable etch, and one step's rate isn't a film's etch rate.", "cluster_smiles": "N[CH2:2][Si:1](O)(O)O", "etchant_smiles": "[OH-:3]", "numbered_atoms": "1 is the centre, 2 leaves it, and 3 or an atom like it attacks. Protons on N, O, S and halogens are free to move, so the names are of the starting forms.", "total_charge": -1, "method": {"search": "A learned potential (OrbMol-v2), with a correction for the solvent that we fitted to DFT, searched at random for the complexes, intermediates and saddles, with protons passing directly or by way of the other molecules. It kept only paths on which the named etchant breaks the named bond, though a water may bind the centre too, and which leave the cluster's other bonds whole. So an attack by another of the molecules, on another bond or on a capping group may be faster. Most of that search ran on a quicker network that we taught to copy the potential, which then refined the lowest. All structures are closed shells, so no path by way of radicals, or of the solid's own electrons and holes, was searched.", "structures_and_vibrations": "B3LYP-D4 in PySCF, in a C-PCM continuum of water with SMD's radii (but at least 2 Å for metals), then converged the lowest candidates, followed each saddle downhill to both its ends by relaxations in short steps, and gave the vibrations, by differences of its forces. Its basis is def2-SVP on H to F, and def2-TZVP on heavier atoms without the main groups' f functions, with diffuse functions on N, chalcogens and halogens. Every structure, vibration and energy here is from DFT or beyond. ", "energies": "Final energies are single points by PySCF, in the def2-TZVPD basis with density fitting, in SMD's continuum of water at 25 °C, with SMD18's radii for Br and I and at least 2 Å for each metal. Elements past Kr have def2's scalar-relativistic core potentials, and there is no other relativity, no spin–orbit coupling and no counterpoise correction. The second continuum is C-PCM, with 1.2 times the van der Waals radii (1.32 Å for H, and at least 2.4 Å for metals) and no surface tensions. The values in a vacuum are on the same structures. There most ions with two or more negative charges don't bind their last electrons, which only the basis holds in. CCSD(T) is a composite estimate of its basis limit in a vacuum, with ωB97M-V's solvation energy added: Hartree–Fock in quadruple zeta, MP2's correlation extrapolated from triple and quadruple zeta (both by PySCF), and Psi4's DLPNO-CCSD(T) less its local MP2 in triple zeta, with its normal cut-offs, but for a tight one on pairs and looser ones on triples. The bases are jun-cc-pV(n+d)Z for H, B to F and Al to Cl, cc-pwCVnZ for the d block, and aug-cc-pwCVnZ less its highest diffuse shell for the heavier p block, with core potentials from Cu on. The d block's outer cores and the heavier p block's d shells are correlated, and other cores are frozen. On 14 small reactions of ours, the local approximation was 0.014 eV (0.6% of their mean size) from canonical CCSD(T) on average, and at most 0.04 eV (3%), and bound every complex a little too weakly.", "charges_and_bond_orders": "Charges, Wiberg's bond orders (both in intrinsic atomic orbitals) and frontier levels are ωB97M-V's in SMD. Atoms are numbered by their lines in that point's own structure, and angles are in degrees.", "free_energies": "A free energy adds to each method's energy the zero-point and thermal terms of a rigid rotor and harmonic oscillator, with Grimme's free-rotor entropy for soft modes, at 1 mol/L. Each state is the lowest arrangement that was found for it, with no symmetry number or entropy of conformers, so values are for one bond. Changes of conformer and of hydrogen bonds, the moves of protons away from an intermediate's centre or within the reactants' and products' complexes, and a metal's uptake of water are all taken to be fast.", "barriers_and_rates": "The barrier is the largest rise in free energy along the path, from the separate reactants, their complex, or any intermediate that is reached before that rise's top. B3LYP-D4, with estimated thermal terms, judges which minima off the path are so reached. But where such a minimum seemed deep enough to raise the barrier, and its way in lay within about 30 kJ/mol of that top, ωB97M-V at 25 °C settles it for all methods. Every method's barrier is along the path that is lowest by ωB97M-V, which needn't be its own lowest. Rates are Eyring's, with no tunnelling or recrossing. The continuum is that of pure water at 25 °C at every temperature, which is a rough stand-in for a hot or concentrated bath, and its own entropy is counted in the energy. Bringing molecules together costs a gas's entropy here, so a barrier from the separate reactants probably grows too fast with temperature, by roughly 15 kJ/mol in 100 K, and these rates give no reliable activation energy."}, "known_errors": "These calculations missed their check against measurements, in every method. On 31 measured rates of molecules in water, ωB97M-V's barriers are 13 kJ/mol (17%) off on average, which is over a hundredfold in rate. It orders 49 of 53 clearly different pairs of molecules' rates rightly, but its differences are about as far off as the measured ones are large. Against 19 etch rates of Si, Ge and their compounds, each taken as one site's barrier, it's 27 kJ/mol (30%) off, and orders only 16 of 21 clear pairs rightly, so it doesn't predict selectivities. Its 22 activation energies are 30 kJ/mol (51%) too low on average. No molecule tested an oxidation, fluoride's attack on Si, or any bond of Si or Ge but Si–O, and nothing tested HfO₂, ZrO₂, a low-k film or any III–V compound but AlN. Water's own path also runs in such a bath, so a barrier above water's doesn't mean that this etchant slows the step. In our own tests, three new searches in place of the one, with an earlier and less thorough way of following them up, moved 102 barriers by 4 kJ/mol (6%) on average, 13 of them by over 10, and by at most 26. Converging and vibrating the structures again in a triple-zeta basis on every atom moved 21 smaller cases' barriers by 1.2 kJ/mol (1.4%) on average, and by at most 4. The forces leave out the grid's response. Adding it, on a finer grid, moved 34 structures' free energies by 0.3 kJ/mol on average (0.4% of a typical barrier), and by at most 3.", "separate_reactants": {"about": "The zero of every level is the cluster alone at 1 mol/L, and the etchant together with its waters at 1 mol/L, each in the continuum.", "cluster": {"centre": "Si3", "centre's_charge": 1.86, "centre's_neighbours": [{"atoms": "Si3–C2", "group": "CH₂(N), which leaves", "length_ang": 1.859, "bond_order": 0.76, "charge": -0.59}, {"atoms": "Si3–O4", "group": "OH", "length_ang": 1.649, "bond_order": 0.75, "charge": -0.92, "hydrogen_bonds_accepted": 0, "angle_from_the_leaving_atom": 106}, {"atoms": "Si3–O5", "group": "OH", "length_ang": 1.647, "bond_order": 0.75, "charge": -0.92, "hydrogen_bonds_accepted": 0, "angle_from_the_leaving_atom": 113}, {"atoms": "Si3–O6", "group": "OH", "length_ang": 1.646, "bond_order": 0.75, "charge": -0.91, "hydrogen_bonds_accepted": 0, "angle_from_the_leaving_atom": 113}], "highest_filled_eV": -9.336, "lowest_empty_eV": 0.728}, "etchant_with_its_waters": {"molecules": "OH⁻ + 3 H₂O", "highest_filled_eV": -9.85}}, "mechanism": "associative: the centre takes a new group, and the bond breaks afterwards", "lowest_path_found": [{"point": "the reactants' complex", "molecules": "SiCH₆NO₃⁻ + 4 H₂O", "free_energy_at_25_C_kJ_per_mol": {"ωB97M-V": -10.3, "PBE0-D3(BJ)": -15.5, "r²SCAN-D4": -20.4, "LC-ωPBE-D3(BJ)": -5.7, "CCSD(T)": -10.1, "ωB97M-V in C-PCM": -13.4}, "energy_without_thermal_terms_by_ωB97M-V_kJ_per_mol": -93.6, "centre": "Si3", "centre's_charge": 1.78, "centre's_neighbours": [{"atoms": "Si3–C2", "group": "CH₂(N), which leaves", "length_ang": 1.889, "bond_order": 0.72, "charge": -0.59}, {"atoms": "Si3–O4", "group": "OH", "length_ang": 1.67, "bond_order": 0.7, "charge": -0.96, "hydrogen_bonds_accepted": 0, "angle_from_the_leaving_atom": 108}, {"atoms": "Si3–O5", "group": "O", "length_ang": 1.595, "bond_order": 0.97, "charge": -1.08, "hydrogen_bonds_accepted": 2, "angle_from_the_leaving_atom": 115}, {"atoms": "Si3–O6", "group": "OH", "length_ang": 1.673, "bond_order": 0.7, "charge": -0.93, "hydrogen_bonds_accepted": 0, "angle_from_the_leaving_atom": 103}]}, {"point": "saddle 1", "what": "Between the two ends of its descents, Si3–O7 forms.", "unstable_mode_per_cm": "202i", "that_mode_mostly_changes": ["Si3–O7"], "free_energy_at_25_C_kJ_per_mol": {"ωB97M-V": 68.6, "PBE0-D3(BJ)": 70.4, "r²SCAN-D4": 58.4, "LC-ωPBE-D3(BJ)": 75.2, "CCSD(T)": 71.6, "ωB97M-V in C-PCM": 72.7}, "energy_without_thermal_terms_by_ωB97M-V_kJ_per_mol": -14.7, "centre": "Si3", "centre's_charge": 1.75, "centre's_neighbours": [{"atoms": "Si3–C2", "group": "CH₂(N), which leaves", "length_ang": 1.913, "bond_order": 0.68, "charge": -0.58}, {"atoms": "Si3–O4", "group": "O", "length_ang": 1.604, "bond_order": 0.94, "charge": -1.1, "hydrogen_bonds_accepted": 2, "angle_from_the_leaving_atom": 115}, {"atoms": "Si3–O5", "group": "OH", "length_ang": 1.751, "bond_order": 0.58, "charge": -0.97, "hydrogen_bonds_accepted": 0, "angle_from_the_leaving_atom": 95}, {"atoms": "Si3–O6", "group": "OH", "length_ang": 1.692, "bond_order": 0.68, "charge": -0.93, "hydrogen_bonds_accepted": 0, "angle_from_the_leaving_atom": 118}, {"atoms": "Si3–O7", "group": "OH", "length_ang": 2.254, "bond_order": 0.26, "charge": -0.93, "hydrogen_bonds_accepted": 2, "angle_from_the_leaving_atom": 83}]}, {"point": "intermediate 1", "what": "an adduct", "molecules": "SiCH₈NO₄⁻ + 3 H₂O", "free_energy_at_25_C_kJ_per_mol": {"ωB97M-V": 42.3, "PBE0-D3(BJ)": 43.7, "r²SCAN-D4": 33.2, "LC-ωPBE-D3(BJ)": 44.6, "CCSD(T)": 43.7, "ωB97M-V in C-PCM": 48.2}, "energy_without_thermal_terms_by_ωB97M-V_kJ_per_mol": -35.7, "centre": "Si3", "centre's_charge": 1.74, "centre's_neighbours": [{"atoms": "Si3–C2", "group": "CH₂(N), which leaves", "length_ang": 1.982, "bond_order": 0.59, "charge": -0.57}, {"atoms": "Si3–O4", "group": "OH", "length_ang": 1.724, "bond_order": 0.64, "charge": -0.95, "hydrogen_bonds_accepted": 0, "angle_from_the_leaving_atom": 86}, {"atoms": "Si3–O5", "group": "OH", "length_ang": 1.73, "bond_order": 0.63, "charge": -0.95, "hydrogen_bonds_accepted": 0, "angle_from_the_leaving_atom": 87}, {"atoms": "Si3–O6", "group": "OH", "length_ang": 1.83, "bond_order": 0.53, "charge": -0.99, "hydrogen_bonds_accepted": 0, "angle_from_the_leaving_atom": 170}, {"atoms": "Si3–O7", "group": "O", "length_ang": 1.654, "bond_order": 0.77, "charge": -1.02, "hydrogen_bonds_accepted": 3, "angle_from_the_leaving_atom": 96}]}, {"point": "saddle 2", "what": "Between the two ends of its descents, Si3–C2 breaks and H16 moves from O5 to C2.", "unstable_mode_per_cm": "224i", "that_mode_mostly_changes": ["C2–Si3"], "free_energy_at_25_C_kJ_per_mol": {"ωB97M-V": 90.1, "PBE0-D3(BJ)": 93.5, "r²SCAN-D4": 83.9, "LC-ωPBE-D3(BJ)": 102.0, "CCSD(T)": 92.8, "ωB97M-V in C-PCM": 90.2}, "energy_without_thermal_terms_by_ωB97M-V_kJ_per_mol": 14.1, "centre": "Si3", "centre's_charge": 1.82, "centre's_neighbours": [{"atoms": "Si3–C2", "group": "CH₂(N), which leaves", "length_ang": 2.699, "bond_order": 0.23, "charge": -0.69}, {"atoms": "Si3–O4", "group": "OH", "length_ang": 1.708, "bond_order": 0.63, "charge": -0.95, "hydrogen_bonds_accepted": 0, "angle_from_the_leaving_atom": 172}, {"atoms": "Si3–O5", "group": "OH", "length_ang": 1.681, "bond_order": 0.69, "charge": -0.94, "hydrogen_bonds_accepted": 0, "angle_from_the_leaving_atom": 78}, {"atoms": "Si3–O6", "group": "OH", "length_ang": 1.682, "bond_order": 0.69, "charge": -0.94, "hydrogen_bonds_accepted": 0, "angle_from_the_leaving_atom": 78}, {"atoms": "Si3–O7", "group": "O", "length_ang": 1.608, "bond_order": 0.86, "charge": -1.04, "hydrogen_bonds_accepted": 3, "angle_from_the_leaving_atom": 87}]}, {"point": "the products' complex", "molecules": "SiH₃O₄⁻ + CH₅N + 3 H₂O", "free_energy_at_25_C_kJ_per_mol": {"ωB97M-V": -123.4, "PBE0-D3(BJ)": -122.3, "r²SCAN-D4": -133.6, "LC-ωPBE-D3(BJ)": -117.9, "CCSD(T)": -126.0, "ωB97M-V in C-PCM": -122.2}, "energy_without_thermal_terms_by_ωB97M-V_kJ_per_mol": -191.5, "centre": "Si3", "centre's_charge": 1.87, "centre's_neighbours": [{"atoms": "Si3–C2", "group": "CH₃(N), which leaves", "length_ang": 3.842, "bond_order": 0, "charge": -0.32}, {"atoms": "Si3–O4", "group": "OH", "length_ang": 1.662, "bond_order": 0.71, "charge": -0.96, "hydrogen_bonds_accepted": 0}, {"atoms": "Si3–O5", "group": "O", "length_ang": 1.589, "bond_order": 0.94, "charge": -1.09, "hydrogen_bonds_accepted": 2}, {"atoms": "Si3–O6", "group": "OH", "length_ang": 1.646, "bond_order": 0.74, "charge": -0.98, "hydrogen_bonds_accepted": 0}, {"atoms": "Si3–O8", "group": "OH", "length_ang": 1.671, "bond_order": 0.68, "charge": -0.94, "hydrogen_bonds_accepted": 0}], "imaginary_modes_counted_as_real_per_cm": ["7i"]}], "barrier": {"at_25_C_kJ_per_mol": {"ωB97M-V": 100.4, "PBE0-D3(BJ)": 109.0, "r²SCAN-D4": 104.3, "LC-ωPBE-D3(BJ)": 107.7, "CCSD(T)": 102.9, "ωB97M-V in C-PCM": 103.6}, "range_over_the_methods_kJ_per_mol": 8.6, "that_range_as_percent_of_ωB97M-V's_barrier": 9, "by_ωB97M-V_it_runs": "from the reactants' complex to saddle 2", "its_parts_by_ωB97M-V_kJ_per_mol": {"energy_in_a_vacuum": 148.3, "the_continuum": -40.6, "zero_point_energy": -4.5, "thermal_enthalpy": 1.9, "minus_T_times_entropy": -4.8}, "the_same_rise_by_the_structures'_B3LYP-D4_kJ_per_mol": 120.8}, "rates": [{"celsius": 25, "barrier_by_ωB97M-V_kJ_per_mol": 100.4, "log10_of_the_rate_per_second_with_1_mol_per_L_of_etchant": {"ωB97M-V": -4.8, "PBE0-D3(BJ)": -6.3, "r²SCAN-D4": -5.5, "LC-ωPBE-D3(BJ)": -6.1, "CCSD(T)": -5.2, "ωB97M-V in C-PCM": -5.4}, "log10_of_the_dilute_rate_constant_from_the_separate_reactants_by_ωB97M-V_L_per_mol_s": -3.0}, {"celsius": 80, "barrier_by_ωB97M-V_kJ_per_mol": 101.1, "log10_of_the_rate_per_second_with_1_mol_per_L_of_etchant": {"ωB97M-V": -2.1, "PBE0-D3(BJ)": -3.2, "r²SCAN-D4": -2.5, "LC-ωPBE-D3(BJ)": -3.9, "CCSD(T)": -2.5, "ωB97M-V in C-PCM": -2.4}}], "net_reaction": {"about": "That bond's reaction with the neutral reagent, between separate molecules in the continuum with no explicit water, each at 1 mol/L but for water, which is pure. Against eight measured equilibria, ωB97M-V's net reactions are 28 kJ/mol (109%) too favourable for the four in which HF replaces a borate's OH, and 6 (47%) off on average for the rest.", "smiles": "NC[Si](O)(O)O + O >> CN + O[Si](O)(O)O", "free_energy_at_25_C_kJ_per_mol": {"ωB97M-V": -118.0, "PBE0-D3(BJ)": -113.3, "r²SCAN-D4": -122.7, "LC-ωPBE-D3(BJ)": -113.5, "CCSD(T)": -119.5, "ωB97M-V in C-PCM": -118.8}, "energy_without_thermal_terms_by_ωB97M-V_kJ_per_mol": -107.4}, "starts_in_the_search": 7549, "series": ["Si(OH)₃ bound to an organic group, in which what changes is the group that leaves", "Si(OH)₃–CH₂NH₂ with each etchant"], "structures_ang": {"the separate cluster": ["N -0.840 1.731 0.264", "C -0.399 0.488 0.921", "Si 0.511 -0.626 -0.256", "O -0.550 -0.947 -1.476", "O 1.914 0.025 -0.823", "O 1.071 -2.001 0.455", "H -1.532 1.530 -0.459", "H -1.305 2.343 0.937", "H -1.221 -0.082 1.403", "H 0.308 0.742 1.729", "H -0.250 -1.458 -2.244", "H 1.867 0.894 -1.250", "H 0.427 -2.638 0.799"], "the reactants' complex": ["N -0.901 0.949 -1.945", "C 0.479 0.421 -2.038", "Si 1.407 0.497 -0.396", "O 0.887 1.857 0.423", "O 1.301 -0.819 0.499", "O 2.975 0.851 -0.862", "O -1.308 1.170 1.999", "O -0.628 -2.548 0.214", "O -2.367 -0.368 -0.043", "O 0.585 -0.596 3.004", "H -1.353 0.931 -2.861", "H -0.882 1.930 -1.659", "H 1.070 0.946 -2.814", "H 0.426 -0.634 -2.357", "H 0.090 1.716 0.988", "H 0.149 -1.899 0.275", "H 3.659 0.716 -0.189", "H -0.739 0.529 2.485", "H -1.866 0.116 -0.775", "H -0.514 -3.004 -0.633", "H -1.760 0.618 1.312", "H -1.859 -1.204 0.062", "H 0.899 -0.708 2.046", "H 0.251 -1.467 3.265"], "saddle 1": ["N 1.623 -0.876 -0.995", "C 0.975 0.205 -1.791", "Si -0.597 0.917 -0.966", "O -0.387 1.482 0.520", "O -0.632 2.367 -1.947", "O -2.103 0.428 -1.563", "O -0.748 -1.171 -0.131", "O -0.241 -1.647 2.336", "O -1.851 0.734 2.564", "O 1.703 0.370 1.669", "H 2.041 -0.495 -0.128", "H 0.811 -1.468 -0.669", "H 0.720 -0.214 -2.776", "H 1.710 1.007 -1.955", "H -1.325 1.034 1.753", "H 0.025 3.019 -1.665", "H -2.492 1.120 -2.118", "H -0.485 -1.522 1.343", "H -0.248 -2.601 2.497", "H 1.272 -0.413 2.064", "H -1.473 -0.147 2.739", "H -1.542 -1.567 -0.512", "H 2.328 -1.411 -1.511", "H 0.919 0.850 1.244"], "intermediate 1": ["N -0.009 1.894 -1.634", "C 0.881 0.691 -1.494", "Si -0.063 -0.865 -0.710", "O 1.369 -1.765 -1.047", "O -1.283 -0.626 -1.914", "O -0.860 -2.453 -0.269", "O -0.293 -0.197 0.785", "O -1.769 -1.369 2.528", "O -0.802 2.285 1.055", "O 1.914 -0.046 2.210", "H 0.437 2.683 -2.118", "H -0.853 1.640 -2.161", "H 1.262 0.470 -2.503", "H 1.736 1.005 -0.877", "H 1.262 -2.683 -0.759", "H -1.977 -1.296 -1.834", "H -1.334 -2.376 0.571", "H -0.322 2.231 -0.696", "H -1.164 -1.802 3.147", "H -1.162 -0.893 1.851", "H -0.097 2.665 1.600", "H -0.589 1.275 0.996", "H 1.085 -0.115 1.637", "H 2.632 -0.351 1.637"], "saddle 2": ["N -2.108 0.645 -0.406", "C -1.390 0.006 -1.570", "Si 1.098 -0.605 -0.721", "O 2.708 -1.088 -0.414", "O 1.426 0.411 -2.020", "O 0.493 -2.125 -1.109", "O 0.696 0.047 0.693", "O -1.357 -0.993 1.920", "O -0.097 2.526 0.626", "O 2.392 0.093 2.698", "H -3.083 0.926 -0.577", "H -2.107 0.008 0.409", "H -2.031 -0.845 -1.875", "H -1.475 0.735 -2.399", "H 3.145 -1.515 -1.164", "H 0.559 0.698 -2.355", "H -0.422 -1.980 -1.404", "H -1.594 1.483 -0.085", "H -1.336 -1.951 1.783", "H -0.520 -0.644 1.469", "H 0.264 1.581 0.687", "H -0.271 2.790 1.541", "H 1.777 0.055 1.900", "H 3.234 -0.256 2.373"], "the products' complex": ["N 0.476 0.505 -2.770", "C -0.082 1.626 -2.001", "Si -0.235 -1.495 0.234", "O -1.750 -0.814 0.240", "O 0.851 -0.641 1.021", "O 0.109 -1.766 -1.353", "O 3.035 0.150 -0.210", "O -0.336 -3.008 0.937", "O 0.219 1.140 2.772", "O -2.413 0.555 2.553", "H 0.045 0.460 -3.696", "H 1.475 0.649 -2.932", "H 0.400 1.668 -1.014", "H -1.158 1.462 -1.840", "H -2.027 -0.362 1.072", "H 0.492 0.425 2.096", "H 0.250 -0.932 -1.918", "H 2.189 -0.167 0.237", "H 2.928 -0.098 -1.140", "H -1.008 -3.603 0.575", "H 0.636 0.879 3.606", "H 0.050 2.606 -2.493", "H -2.673 -0.044 3.269", "H -1.471 0.804 2.754"]}, "run_times": ["search by a learned potential (OrbMol-v2) plus a model of solvation (24 atoms): 801 s on 32 vCPUs (AMD EPYC).", "convergence of saddles, with the descents to their ends, by B3LYP-D4 in C-PCM water, in PySCF, 2 runs (24 atoms): 435 to 574 s each on 8 vCPUs (AMD EPYC).", "relaxation of the lowest candidates by B3LYP-D4 in C-PCM water, in PySCF, 3 runs (24 atoms): 271 to 395 s each on 8 vCPUs (AMD EPYC, Intel Xeon).", "vibrations by B3LYP-D4 in C-PCM water, in PySCF, 5 runs (24 atoms): 357 to 678 s each on 16 vCPUs (AMD EPYC, Intel Xeon).", "search by a learned potential (OrbMol-v2) plus a model of solvation, 2 runs (11 to 13 atoms): 78 to 298 s each on 16 vCPUs (AMD EPYC).", "relaxation of the lowest candidates by B3LYP-D4 in C-PCM water, in PySCF, 5 runs (3 to 13 atoms): 12 to 154 s each on 4 vCPUs (AMD EPYC).", "vibrations by B3LYP-D4 in C-PCM water, in PySCF, 5 runs (3 to 13 atoms): 7 to 248 s each on 4 vCPUs (AMD EPYC, Intel Xeon).", "search by a learned potential (OrbMol-v2) plus a model of solvation, 3 runs (3 to 9 atoms): 10 to 208 s each on 4 vCPUs (AMD EPYC).", "def2-TZVPD single points in PySCF, in four functionals in SMD water, and in ωB97M-V also in C-PCM and a vacuum, 10 runs (3 to 24 atoms): 18 to 797 s each on 4 vCPUs (AMD EPYC, Intel Xeon)."]}